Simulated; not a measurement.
{"formula": "RuIr3Si2", "space_group": "Pmc2_1", "property": "Mössbauer parameters", "of": {"nucleus": "99Ru"}, "method": {"name": "r²SCAN", "program": "dft", "known_error": "In our tests its isomer shifts missed 11 measured ones by 0.06 mm/s on average, of a range of 1.9."}, "notes": ["The parameters are for atoms at rest. Velocities are for the γ ray of 89.4 keV. The coupling is eQVzz, for the excited level's tabulated quadrupole moment Q of +231 mb (Stone, IAEA, INDC(NDS)-0833, 2021).", "The isomer shift is against Ru metal, from the density at the nucleus by a straight line that is fitted to the measured shifts of 11 sites. Four of those are complex ions, which we calculated in salts of our own choice. We haven't compared this nucleus's calculated couplings with measured ones.", "Spin–orbit coupling is left out, which can move the gradients at and beside Ir. In our tests it moved some heavy elements' by next to nothing, and Bi's in Bi₂Se₃ by over half."], "structure": {"cell": {"a": 3.982, "b": 7.557, "c": 5.313}, "sites": [["Ru", "2a", 0, 0.0463, 0], ["Ir", "2a", 0, 0.3249, 0.3586], ["Ir", "2b", 0.5, 0.1794, 0.6844], ["Ir", "2b", 0.5, 0.4523, 0.045], ["Si", "2a", 0, 0.3466, 0.8159], ["Si", "2b", 0.5, 0.1415, 0.2364]], "relaxed_in": "r²SCAN", "starting_structure": "a calculated one from the Alexandria database"}, "values": {"sites": {"Ru": {"isomer_shift_mm_per_s": -0.48, "quadrupole_coupling_mm_per_s": 0.19, "Vzz_1e21_V_per_m2": 2.45, "asymmetry": 0.62, "Vzz_axis": "at 58° to its shortest bond (to Si)"}}}, "ground_state": {"method": "r²SCAN", "program": "dft", "energy_above_hull_meV_per_atom": 67, "magnetic_order": "none"}, "notes_on_the_results": {"notes": ["By Löwdin's projections, Ru's d orbitals hold 7.41 electrons, and dxy + dx²−y² − (dxz + dyz)/2 − dz² is 0.00, with z along the axis of Vzz. These counts move charge from anions to cations, so they compare only between sites with like neighbours, and to about 0.03 electron. A positive imbalance makes Vzz more positive, but uneven p orbitals, which aren't counted, often outweigh it."]}, "run_times": {"this_property": ["r²SCAN single point with electric field gradients (12 atoms, 1,188 k-points): 25 s on 16 vCPUs (AMD EPYC).", "r²SCAN single point with electric field gradients (12 atoms, 560 k-points): 44 s on 4 vCPUs (AMD EPYC).", "r²SCAN single point (12 atoms, 560 k-points): 63 s on 4 vCPUs (AMD EPYC).", "Together these used 14 vCPU-minutes."]}}